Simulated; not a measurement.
{"formula": "Rb2TbTmTe4", "space_group": "P2/m", "property": "orbital make-up of the electronic states", "method": {"name": "r²SCAN+rVV10, with Löwdin's projections of the states", "program": "our DFT code", "known_error": "In our tests on 61 crystals, our DFT code and VASP agreed within 0.05 eV on a centre and 1 point on a share nine times in ten, but another choice of orbitals often changes a share by 10 to 60% of itself, and typically moves a centre by 0.1 eV, or by 0.3 for an early metal's d and 0.7 for a metal's p."}, "notes": ["Our DFT code projects the states on free atoms' orbitals, made orthogonal by Löwdin's method, and our own script averages over energy, so counts and shares are approximate.", "A shell's centre is the mean energy of the middle 80% of its filled states, over all its element's atoms, and its marks are the means around their 10% and 90% points. Its count includes its share of the bonds, so a formally empty shell has one too.", "Energies are from the valence-band top, and states are counted down to −17 eV. A shell may have gaps between its marks, so its centre is a mean and needn't be a level. Weight in a distant band can pull a mark far out, and the centre too.", "The shares of the highest filled and the lowest empty state are means over any states that are degenerate with them. Those within 0.3 eV can differ, since a flatter band nearby can outweigh that state.", "The rest of the states lies in shells that aren't named, such as most elements' outer s, or in no orbital, as between the atoms. Most metals' empty p shells aren't projected on, so their neighbours' counts and shares take in part of that weight.", "The d shells of Tb and Tm are wide enough to take in part of the neighbours' states, so their weight in the filled states can be too high.", "These states are calculated without spin–orbit coupling, which would split Rb 4p and Te 5p.", "The remaining notes are on the crystal's structure and ground state.", "Tb and Tm are calculated as trivalent, with their 4f electrons held in the core, so those moments and levels are left out. Their PAW files are pslibrary's, regenerated with an added f projector that was set by agreement with VASP.", "Tm's empty 4f level may really lie below the conduction band, and narrow the gap.", "The ground state leaves out spin–orbit coupling, which may narrow its gap.", "The gap in r²SCAN+rVV10 is typically 20 to 30% too narrow, by our tests."], "structure": {"cell": {"a": 7.728, "b": 4.461, "c": 8.816, "beta": 106.98}, "sites": [["Rb", "1a", 0, 0, 0], ["Rb", "1e", 0.5, 0.5, 0], ["Tb", "1f", 0, 0.5, 0.5], ["Tm", "1g", 0.5, 0, 0.5], ["Te", "2m", 0.2375, 0, 0.7016], ["Te", "2n", 0.2703, 0.5, 0.3002]], "relaxed_in": "r²SCAN+rVV10", "starting_structure": "a calculated one from the Alexandria database"}, "values": {"filled_shells": {"Rb 4p": {"electrons_per_atom": 6.0, "centre_eV": -11.25, "lower_mark_eV": -11.5, "upper_mark_eV": -10.8}, "Tb 5d": {"electrons_per_atom": 1.8, "centre_eV": null, "lower_mark_eV": null, "upper_mark_eV": -1.2}, "Tm 5d": {"electrons_per_atom": 1.8, "centre_eV": null, "lower_mark_eV": null, "upper_mark_eV": -1.2}, "Te 5s": {"electrons_per_atom": 1.7, "centre_eV": -10.12, "lower_mark_eV": -10.9, "upper_mark_eV": -9.6}, "Te 5p": {"electrons_per_atom": 4.8, "centre_eV": -1.74, "lower_mark_eV": -2.9, "upper_mark_eV": -0.7}}, "shares_within_0.3_eV_of_the_valence_band_top_percent": {"Te 5p": 95, "Tb 5d": 2, "Tm 5d": 2, "the rest": 2}, "shares_within_0.3_eV_of_the_conduction_band_bottom_percent": {"Tb 5d": 43, "Tm 5d": 33, "Te 5p": 7, "the rest": 17}, "shares_of_the_highest_filled_state_percent": {"Te 5p": 99, "the rest": 1}, "shares_of_the_lowest_empty_state_percent": {"Tb 5d": 40, "Tm 5d": 37, "Te 5p": 5, "the rest": 18}}, "ground_state": {"method": "r²SCAN+rVV10", "program": "our DFT code", "energy_above_hull_meV_per_atom": 0, "magnetic_order_without_4f_moments": "none"}, "notes_on_the_results": {"notes": ["Part of Tb 5d lies far down, among the s bands, which pull its lower mark down to −8.7 eV, and can pull its centre too, which comes out at −2.48 eV, so neither is given as a value.", "Part of Tm 5d lies far down, among the s bands, which pull its lower mark down to −9.3 eV, and can pull its centre too, which comes out at −2.58 eV, so neither is given as a value.", "The highest energy at which Rb 4p holds most of the states is −11.08 eV, and the next band begins 0.15 eV above that."]}, "run_times": {"this_property": ["Our DFT code, r²SCAN+rVV10 single point with density of states (8 atoms, 72 k-points, 728-point k-mesh for the density of states): 34 s on 16 vCPUs (Intel Xeon)."]}}